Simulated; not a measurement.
{"formula": "Ra2AmTaO6", "space_group": "R-3", "property": "relaxed structure and formation energy", "method": {"name": "r²SCAN", "program": "dft", "known_error": "On compounds of Pa to Cm in our tests, with or without rVV10, it missed over 50 measured formation enthalpies by 0.07 to 0.08 eV per atom and 147 volumes by 2.2% on average."}, "notes": ["DFT took every step of the relaxation. No distortion of lower symmetry was looked for, except any that an order of spins or orbitals brings, so the crystal may be unstable against one.", "The hull is built from a list of measured and predicted phases of these elements, in the same method. Most of those were relaxed by a learned potential and then loosely by DFT, which in a few left the potential's cell as it was.", "In our tests the cohesive energies of 22 transition metals missed by 0.4 eV per atom on average, and a compound carries its elements' errors in proportion.", "In our tests the cohesive energies of Th to Cm missed by up to 1 eV per atom.", "The density takes Am's mass number as 243.", "The formation energy is relative to bcc Ra, distorted double hcp Am (antiferromagnetic in r²SCAN, unlike the real metal), bcc Ta and O₂ molecules.", "Nearly all the compounds of Am and Ra from which the hull is built are copies of like elements' compounds, so a missing competing phase is likelier than usual.", "A partly filled 5f shell has several states in r²SCAN, and a calculation can end in one that is up to 0.1 eV per atom above the lowest, with another gap and another ranking of the magnetic orders. An order of the 5f electrons can distort a crystal far more here than it really does: in our tests it strained a cubic one by 3.5%. In our tests against measurement, r²SCAN bound trivalent americium too weakly, by about 0.8 eV for each Am atom, and tetravalent by 0.4. So it can make americium divalent where it really isn't.", "The moments on americium are the spins alone, without the orbital moment. In trivalent americium, the usual kind, the orbital moment cancels the spin, so americium may really have no moment.", "Radium and americium have no stable isotopes, so this crystal is radioactive.", "With spin–orbit coupling a gap in r²SCAN is usually too narrow, so it needn't be nearer the real one than the gap without.", "r²SCAN can choose the wrong magnetic order, or give one to a crystal that really has none."], "caution": "Some of these results are doubtful; see the notes after them.", "structure": {"cell": {"a": 6.148, "c": 14.889}, "sites": [["Ra", "6c", 0, 0, 0.2509], ["Am", "3a", 0, 0, 0], ["Ta", "3b", 0, 0, 0.5], ["O", "18f", 0.0274, 0.5003, 0.2447]], "relaxed_in": "r²SCAN", "before_relaxation": {"source": "a guess, made by putting other elements into another crystal's structure, with its cell estimated from like compounds, by learned potentials and a fit to DFT's volumes", "space_group": "I4/m", "cell": {"a": 6.12, "c": 8.713}, "sites": [["Ra", "4d", 0, 0.5, 0.25], ["Am", "2a", 0, 0, 0], ["Ta", "2b", 0, 0, 0.5], ["O", "4e", 0, 0, 0.2673], ["O", "8h", 0.2306, 0.3056, 0]]}}, "values": {"formation_energy_eV_per_atom": -3.203, "energy_above_hull_meV_per_atom": 0, "cohesive_energy_eV_per_atom": 6.22, "band_gap_eV": 0.48, "gap_is_direct": false, "least_direct_gap_eV": 0.72, "density_g_per_cm3": 9.93, "volume_Å3_per_atom": 16.25, "magnetic_order": "ferromagnetic", "kind_of_order_is_decided_in_this_method": false, "net_moment_μB_per_formula_unit": 6.0, "formation_energy_with_spin_orbit_eV_per_atom": -3.218, "band_gap_with_spin_orbit_eV": 0.33, "dimensions_of_bonding": 3, "is_polar": false, "nearest_neighbours_Å": {"Ta–O": 2.0, "Am–O": 2.33, "Ra–O": 3.0}, "neighbours": {"Ra": "12 O at 3.00 to 3.16 Å [RaO₁₂ cuboctahedron]", "Am": "6 O at 2.33 Å [AmO₆ octahedron]", "Ta": "6 O at 2.00 Å [TaO₆ octahedron]", "O": "1 Ta at 2.00 Å, 1 Am at 2.33 Å and 4 Ra at 3.00 to 3.16 Å"}, "shortest_distances_of_other_pairs_Å": {"Ra–Ta": 3.71, "Ra–Am": 3.74}, "lowest_mixture_of_other_formulas": [{"formula": "Ra4Ta2O9", "space_group": "P6_3/m", "share_of_atoms": 0.75, "formation_energy_eV_per_atom": -3.137, "structure_is_by_analogy": true}, {"formula": "Am2O3", "space_group": "Ia-3", "share_of_atoms": 0.25, "formation_energy_eV_per_atom": -3.215}], "energy_above_that_mixture_meV_per_atom": -46}, "notes_on_the_results": {"notes": ["The values with spin–orbit coupling rest on a further run, with no atom moved and the spins started at 55° to c. All the others leave it out. With Pa to Cm we haven't tested the coupling's effect on the formation energy against measurement, and it can differ much between functionals and between programs.", "The crystal's relaxation began in space group I4/m with 10 atoms in the primitive cell, and didn't keep that symmetry.", "Through its 12 O, Ra shares faces with 6 Ra, 4 Am and 4 Ta, and corners with 12 Ra. Through its 6 O, Am shares faces with 8 Ra, and corners with 6 Ta. Through its 6 O, Ta shares faces with 8 Ra, and corners with 6 Am.", "Another structure of this formula, one built by analogy with a form of Ba₂NdTaO₆, in space group C2/m, is level with the crystal, and has nearly the same volume.", "The relaxed crystal is itself among the listed phases, one built by analogy with a form of Ba₂LaTaO₆.", "The magnetic order is undecided, since an order that lay near or below parallel spins in rougher runs has no final run on this structure.", "The band gap is indirect, from Γ to the zone-boundary point k = (0, 0, 1.5). Both edges of the gap belong to the majority spin. The least direct gap within one spin lies at a point near k = (0.04, 0.33, 0.04). r²SCAN puts the filled 5f levels of americium too high and the empty ones too low, so the real gap may be much wider than r²SCAN's, as it was by 1.5 to 2 eV in our tests of three dioxides. Here k is in the reciprocal axes of the conventional cell.", "The starting and relaxed structures are both distorted forms of one more symmetric crystal, but about different axes of it. So the two cells' axes are turned against each other, and their lengths and sites can't be compared one by one. The given structure, and any values by direction, are those of one domain of that distortion. A mixture of domains, or warmth, could average the distortion out.", "Spin–orbit coupling changes the gap by at most a third, and on average narrows the direct gaps by under a third of the least one, so the bands are taken not to be inverted by it."]}, "run_times": {"relaxation_and_ground_state": ["r²SCAN single point, 5 runs (spin-polarised): from 15 s (20 atoms, 32 k-points, light settings) to 34 s (10 atoms, 6×6×6 k-mesh) on 4 vCPUs, summing to 2.1 min.", "r²SCAN single point, 3 runs (spin-polarised): from 16 s (10 atoms, 6×6×6 k-mesh) to 26 s (20 atoms, 32 k-points, light settings) on 16 vCPUs, summing to 63 s.", "r²SCAN relaxation, 7 runs (spin-polarised): from 14 s (10 atoms, 6×6×6 k-mesh, 2 steps) to 7.0 min (20 atoms, 60 k-points, 21 steps) on 16 vCPUs, summing to 14 min.", "r²SCAN single point with band energies, 3 runs (10 atoms, 6×6×6 k-mesh, spin-polarised): from 29 s (bands at 82 k-points) to 57 s (bands at 421 k-points) on 16 vCPUs, summing to 2.2 min.", "r²SCAN single point with band energies (10 atoms, 4×4×4 k-mesh, bands at 16 k-points, spin-polarised): 64 s on 4 vCPUs (Intel Xeon).", "r²SCAN+SOC single point with band energies, 2 runs (10 atoms, 4×4×4 k-mesh): 47 s (bands at 16 k-points) and 2.3 min (with a search for the band edges over many further k-points) on 16 vCPUs (AMD EPYC).", "Together these used 5.7 vCPU-hours."]}}